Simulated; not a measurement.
{"formula": "CuCoGaF6", "space_group": "P-31c", "property": "Bader charges", "method": {"name": "r²SCAN+U (U = 2.3 eV on Co), with Bader's analysis of the density", "program": "our DFT code", "known_error": "In our tests on over 100 crystals, our DFT code's and VASP's mean charges of an element differed by 0.01 e in the median, and by about 0.3 e at most, in perchlorates, where our DFT code's match a calculation with all the electrons."}, "notes": ["A Bader charge is not an oxidation state: in a salt it's usually smaller, and in an alloy it also counts how the atoms share the space.", "Our own script averages the atoms' charges, and gives any maximum of the density on a bond between two like atoms of a non-metal or metalloid to those atoms.", "The remaining notes are on the crystal's structure and ground state.", "In our tests on five chlorides and bromides, the gap in r²SCAN with a U was up to 1.5 eV too narrow. We have tested no fluoride, whose gap may be several eV too narrow.", "r²SCAN+U can choose the wrong magnetic order, or give one to a crystal that really has none."], "caution": "The crystal's structure or ground state is in some doubt; see the notes after the results.", "structure": {"cell": {"a": 5.223, "c": 9.13}, "sites": [["Cu", "2b", 0, 0, 0], ["Co", "2c", "1/3", "2/3", 0.25], ["Ga", "2d", "2/3", "1/3", 0.25], ["F", "12i", 0.0212, 0.3667, 0.637]], "relaxed_in": "r²SCAN+U (U = 2.3 eV on Co)", "starting_structure": "a calculated one from the Alexandria database"}, "values": {"mean_charges_e": {"Cu": 0.88, "Co": 1.54, "Ga": 2.18, "F": -0.77}, "mean_basin_volumes_Å3": {"Cu": 12.8, "Co": 9.4, "Ga": 6.6, "F": 13.2}}, "ground_state": {"method": "r²SCAN+U", "program": "our DFT code", "energy_above_hull_meV_per_atom": 122, "magnetic_order": "antiferromagnetic", "kind_of_order_is_decided_in_this_method": false}, "notes_on_the_results": {"notes": ["The remaining notes are on the crystal's structure and ground state.", "The magnetic order is undecided, since the lowest states are too close to rank with confidence."]}, "run_times": {"this_property": ["Our DFT code, r²SCAN+U single point with Bader charges (18 atoms, 196 k-points, spin-polarised): 33 s on 16 vCPUs (AMD EPYC)."]}}